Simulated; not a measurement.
{"material": "amorphous SiO₂/largely crystalline HfO₂ with an oxide layer of 75% Dy and 25% Rb", "family": "dipole layers between amorphous silica and largely crystalline hafnia", "design": {"dopant": "Rb", "codopant": "Dy", "share": 75}, "added_cations_1e14_per_cm2": {"Dy": 5.44, "Rb": 1.81}, "method": "Learned potentials made this structure. NEP89 quenched the two films, and PET-MAD relaxed them, and then, with every mass set to 25 u, melted the middle of the stack at 5000 K, held it at 3200 K for 4.5 ps, cooled it to 1400 K in 9 ps and then to 100 K, and relaxed it. r²SCAN in our DFT code at 500 eV (PAW, Γ point, dipole correction) then relaxed it for up to 12 steps, towards 0.12 eV/Å. Atoms tagged 0 stayed where the potentials put them, and those tagged 2 moved as one body. The undoped stacks' and crystalline oxides' values were calculated beforehand in our DFT code, with the same PAW files. A threshold shift is the vacuum step of a blank, which is the same stack with a layer of HfO₂, less this stack's. The learned potential is poor for open 4f shells, so it melted Y in place of Dy, and only the DFT relaxation tells the two apart. There Dy is trivalent, with its 4f electrons held in the core, so their levels are left out of the gap.", "check_against_measurements": "This method missed its check: for six elements, differences between mean shifts were 0.32 V off, where 0.25 was allowed and predicting no change gives 0.44. That supports a large change's direction, and not its size. The other quantities are unchecked. Measured with Dy alone, in other stacks: about −0.25 V from a 1 nm cap, of which an unknown share reached the interface (Van Elshocht et al., Journal of Vacuum Science and Technology B 27, 209, 2009). No measured shift was compared for Rb.", "limits": "There is no silicon channel, gate metal or fixed charge, and the layer was put at the interface by hand. The potentials have no explicit long-range electrostatics. PET-MAD's energies favour large dipoles more than r²SCAN's do, so it probably exaggerates differences between layers. The slab's free faces can set its gap. The melt's height is fixed by an assumed volume for each oxide, which the added thickness mostly repeats.", "note": "This is one small glass. Its step scatters from glass to glass by 0.6 to 1.2 V, depending on the layer, so only the mean of many is a prediction. A state's shares are as our DFT code divides it among the atoms, and another division would give other shares.", "caution": "Some of these results are doubtful; see the notes after them.", "zero_of_the_shifts": "The blank only adds HfO₂ to HfO₂, which should shift nothing, yet its vacuum step lies 0.26 ± 0.05 V from that of the stack with no layer, for an unknown cause. So the zero of these shifts is unsure by about that much, and those from the blank were mostly more negative than the measured ones.", "threshold_shift_of_all_cells_V": {"mean": -0.789, "standard_error": 0.092, "cells": 127, "mean_from_the_stack_with_no_layer": -0.521}, "r2SCAN": {"vacuum_step_hafnia_less_silica_eV": -1.292, "slab_gap_eV": 3.585, "highest_filled_state_shares": {"O": 0.95, "Si": 0.05, "Hf": 0.0, "Dy": 0.0, "Rb": 0.0}, "lowest_empty_state_shares": {"O": 0.53, "Si": 0.35, "Hf": 0.06, "Dy": 0.03, "Rb": 0.02}, "threshold_shift_V": 0.342, "largest_force_left_eV_per_angstrom": 0.101, "dopants": {"Dy": {"effective_coordination_number": 5.41, "oxygen_bond_angstrom": 2.279, "share_of_its_oxygens_on_Si": 0.58, "share_of_its_oxygens_on_Hf": 0.46}, "Rb": {"effective_coordination_number": 7.0, "oxygen_bond_angstrom": 2.907, "share_of_its_oxygens_on_Si": 0.38, "share_of_its_oxygens_on_Hf": 0.69}}, "Si_O_Si_bridges": 41, "oxygens_on_one_Si": 13, "O_O_bonds": 0}, "structure_from_the_learned_potentials": {"cell_angstrom": [10.5, 10.5, 29.0], "elements": "O O O O Si O O Si O O O Si O O Si O O Si O O O O O O O O O O Si O Si O Si O O Si O Si O O O O Si O Si O O Si O O Si Si Si O O Si O O O O O Si Si O Si Si O Si Si Si O O O O O O O O O O Hf Hf Hf Hf Hf O Hf O O Hf Hf O O O O O O O O Hf O O O Hf Hf O Hf O O Hf Hf O Hf O O Hf O O O O O O Hf O O Hf Hf Hf O O Hf Hf Hf O Hf O O O O O O O O O Dy O Rb Dy Dy O Dy O Dy O Dy O O O O Rb O O", "tags": "010000101011000010001100101101100111011101101010101010001111111000110110212121212221211122121222221122121221111222212111122112112111222211111221111111111111111111", "positions_angstrom": [[1.927, 1.31, 7.663], [9.265, 9.335, 15.963], [3.949, 4.829, 5.892], [0.362, 1.265, 5.542], [1.901, 1.433, 6.03], [4.692, 8.739, 5.408], [9.337, 6.667, 13.79], [2.369, 4.428, 6.022], [3.978, 10.088, 13.76], [0.579, 6.617, 7.466], [2.048, 8.055, 9.959], [5.802, 2.882, 13.833], [9.398, 4.539, 7.243], [5.057, 4.369, 8.092], [8.849, 8.543, 6.088], [2.846, 0.21, 5.516], [5.742, 9.756, 11.818], [0.757, 1.27, 8.779], [10.086, 7.746, 5.366], [2.122, 8.178, 5.887], [0.698, 9.322, 11.94], [3.382, 7.715, 12.241], [7.41, 8.107, 5.455], [7.438, 3.297, 8.468], [5.22, 2.781, 10.105], [5.612, 6.641, 6.701], [4.635, 8.008, 9.684], [3.869, 1.25, 11.702], [5.364, 5.053, 6.662], [7.317, 6.96, 11.992], [4.109, 2.824, 11.284], [6.166, 9.104, 7.526], [8.04, 3.655, 6.991], [2.75, 3.638, 10.855], [0.474, 4.904, 9.615], [8.587, 7.942, 9.228], [9.86, 1.13, 7.975], [4.856, 0.321, 12.63], [4.774, 3.48, 12.654], [0.656, 2.369, 9.924], [2.357, 2.89, 5.468], [7.381, 8.801, 9.858], [8.009, 9.842, 15.045], [6.804, 4.389, 6.181], [1.04, 3.751, 10.695], [1.598, 4.3, 7.477], [8.473, 0.798, 14.563], [5.981, 8.136, 6.218], [7.91, 0.576, 11.041], [1.528, 5.65, 5.267], [6.739, 10.128, 10.545], [9.491, 1.085, 6.388], [6.081, 3.86, 9.253], [8.904, 10.156, 5.936], [3.611, 9.394, 7.714], [0.962, 7.053, 5.948], [8.684, 1.994, 17.747], [9.934, 8.354, 9.972], [8.342, 6.393, 9.58], [1.045, 10.394, 9.569], [6.332, 5.074, 10.288], [0.795, 9.039, 10.369], [7.687, 5.72, 10.948], [8.875, 8.168, 7.662], [4.966, 9.235, 8.605], [0.256, 5.11, 7.981], [8.535, 4.657, 11.715], [3.432, 7.909, 10.717], [3.306, 9.262, 6.114], [7.919, 7.361, 13.438], [5.514, 10.491, 9.468], [8.444, 2.309, 6.168], [2.548, 6.862, 23.671], [4.07, 8.362, 16.731], [2.544, 1.613, 23.674], [2.701, 4.612, 16.355], [6.045, 9.302, 23.729], [9.233, 5.164, 15.986], [4.293, 1.652, 21.719], [4.613, 6.144, 15.498], [9.546, 5.491, 22.199], [4.296, 2.906, 23.304], [0.797, 8.154, 23.301], [0.926, 1.443, 19.553], [7.794, 8.155, 23.301], [2.344, 10.244, 16.02], [4.206, 1.689, 19.493], [2.504, 2.818, 19.92], [7.795, 1.655, 21.719], [0.796, 2.904, 23.302], [7.595, 6.133, 18.936], [2.546, 9.303, 23.733], [9.457, 6.765, 19.686], [0.797, 4.376, 21.913], [0.792, 1.654, 21.717], [2.546, 4.054, 23.731], [9.544, 6.859, 23.671], [7.793, 6.905, 21.717], [1.271, 7.732, 17.54], [2.832, 6.755, 16.328], [6.044, 6.861, 23.671], [9.546, 4.05, 23.725], [0.928, 2.703, 17.966], [2.548, 0.241, 22.204], [0.922, 6.861, 19.417], [6.045, 1.612, 23.674], [6.046, 5.491, 22.2], [6.201, 1.394, 19.726], [9.504, 1.027, 20.119], [7.988, 2.302, 19.567], [4.425, 6.937, 19.61], [7.795, 9.628, 21.913], [6.046, 0.241, 22.204], [9.546, 9.299, 23.725], [6.046, 4.053, 23.728], [9.752, 3.726, 17.186], [4.294, 6.902, 21.714], [8.039, 7.298, 17.316], [5.968, 5.585, 20.124], [3.785, 5.856, 18.072], [5.857, 1.262, 13.511], [4.295, 4.376, 21.914], [4.295, 8.153, 23.301], [5.968, 7.749, 18.693], [7.168, 3.627, 14.011], [7.796, 2.906, 23.302], [6.106, 7.374, 16.463], [4.812, 4.393, 16.559], [4.296, 9.626, 21.915], [10.237, 2.878, 15.463], [2.517, 9.562, 18.009], [2.381, 4.213, 18.461], [9.547, 0.241, 22.202], [0.8, 9.627, 21.915], [2.546, 5.491, 22.201], [7.795, 4.377, 21.912], [4.13, 0.383, 17.968], [0.62, 5.246, 18.183], [4.301, 3.212, 18.15], [8.406, 4.214, 19.05], [2.76, 8.142, 19.521], [9.546, 1.609, 23.674], [0.795, 6.902, 21.717], [2.6, 0.307, 20.015], [9.44, 0.243, 12.608], [0.504, 3.832, 12.192], [8.124, 9.613, 18.636], [1.98, 9.196, 13.79], [9.248, 4.307, 13.74], [2.414, 5.572, 20.1], [4.565, 0.248, 15.794], [6.574, 9.596, 15.817], [0.101, 0.796, 15.966], [6.939, 7.128, 14.691], [9.897, 7.176, 15.991], [6.387, 5.392, 17.29], [8.152, 9.031, 13.543], [4.977, 2.801, 15.288], [0.615, 0.329, 13.97], [2.618, 5.09, 13.396], [0.74, 10.466, 18.192], [1.568, 7.302, 14.911]]}, "structure_after_r2SCAN": {"cell_angstrom": [10.5, 10.5, 29.0], "elements": "O O O O Si O O Si O O O Si O O Si O O Si O O O O O O O O O O Si O Si O Si O O Si O Si O O O O Si O Si O O Si O O Si Si Si O O Si O O O O O Si Si O Si Si O Si Si Si O O O O O O O O O O Hf Hf Hf Hf Hf O Hf O O Hf Hf O O O O O O O O Hf O O O Hf Hf O Hf O O Hf Hf O Hf O O Hf O O O O O O Hf O O Hf Hf Hf O O Hf Hf Hf O Hf O O O O O O O O O Dy O Rb Dy Dy O Dy O Dy O Dy O O O O Rb O O", "tags": "010000101011000010001100101101100111011101101010101010001111111000110110212121212221211122121222221122121221111222212111122112112111222211111221111111111111111111", "positions_angstrom": [[1.927, 1.31, 7.663], [9.401, 9.616, 15.671], [3.949, 4.829, 5.892], [0.362, 1.265, 5.542], [1.901, 1.433, 6.03], [4.692, 8.739, 5.408], [9.538, 6.847, 13.53], [2.369, 4.428, 6.022], [4.09, 10.173, 13.692], [0.579, 6.617, 7.466], [2.063, 8.049, 9.968], [5.774, 3.103, 13.752], [9.398, 4.539, 7.243], [5.057, 4.369, 8.092], [8.849, 8.543, 6.088], [2.846, 0.21, 5.516], [5.887, 9.937, 11.794], [0.757, 1.27, 8.779], [10.086, 7.746, 5.366], [2.122, 8.178, 5.887], [0.675, 9.418, 11.877], [3.423, 7.9, 12.247], [7.41, 8.107, 5.455], [7.438, 3.297, 8.468], [5.216, 2.78, 10.08], [5.612, 6.641, 6.701], [4.662, 8.021, 9.691], [3.867, 1.316, 11.674], [5.364, 5.053, 6.662], [7.347, 6.998, 11.954], [4.086, 2.885, 11.233], [6.166, 9.104, 7.526], [8.04, 3.655, 6.991], [2.727, 3.673, 10.78], [0.453, 4.882, 9.601], [8.586, 7.96, 9.221], [9.86, 1.13, 7.975], [4.931, 0.45, 12.574], [4.712, 3.618, 12.574], [0.644, 2.317, 9.978], [2.357, 2.89, 5.468], [7.457, 8.906, 9.858], [8.141, 10.086, 14.735], [6.804, 4.389, 6.181], [1.027, 3.75, 10.679], [1.598, 4.3, 7.477], [8.577, 1.05, 14.239], [5.981, 8.136, 6.218], [7.949, 0.79, 10.825], [1.528, 5.65, 5.267], [6.8, 10.267, 10.455], [9.491, 1.085, 6.388], [6.084, 3.863, 9.247], [8.904, 10.156, 5.936], [3.611, 9.394, 7.714], [0.962, 7.053, 5.948], [8.678, 2.315, 17.498], [9.969, 8.217, 9.976], [8.232, 6.424, 9.506], [0.993, 10.346, 9.497], [6.288, 5.076, 10.299], [0.779, 9.01, 10.34], [7.655, 5.751, 10.896], [8.875, 8.168, 7.662], [4.966, 9.235, 8.605], [0.256, 5.11, 7.981], [8.561, 4.676, 11.573], [3.452, 7.95, 10.715], [3.306, 9.262, 6.114], [8.119, 7.57, 13.262], [5.506, 10.52, 9.427], [8.444, 2.309, 6.168], [2.624, 7.549, 23.446], [4.198, 8.824, 16.529], [2.62, 2.3, 23.449], [2.863, 5.043, 16.151], [6.122, 9.989, 23.505], [9.227, 5.449, 15.77], [4.369, 2.339, 21.495], [4.784, 6.592, 15.33], [9.623, 6.178, 21.975], [4.372, 3.592, 23.079], [0.873, 8.841, 23.077], [0.992, 1.961, 19.341], [7.871, 8.842, 23.076], [2.371, 10.604, 15.813], [4.274, 2.164, 19.278], [2.578, 3.326, 19.678], [7.871, 2.342, 21.494], [0.872, 3.591, 23.078], [7.713, 6.48, 18.814], [2.623, 9.99, 23.508], [9.591, 6.835, 19.749], [0.874, 5.063, 21.689], [0.868, 2.341, 21.493], [2.622, 4.741, 23.506], [9.621, 7.546, 23.447], [7.869, 7.592, 21.492], [1.352, 8.207, 17.356], [2.984, 7.212, 16.151], [6.12, 7.548, 23.447], [9.622, 4.737, 23.5], [0.992, 3.194, 17.757], [2.624, 0.928, 21.98], [0.991, 7.301, 19.209], [6.122, 2.299, 23.449], [6.122, 6.178, 21.976], [6.239, 1.694, 19.628], [9.569, 1.514, 19.899], [7.998, 2.667, 19.324], [4.523, 7.498, 19.361], [7.872, 10.315, 21.689], [6.122, 0.928, 21.979], [9.623, 9.986, 23.5], [6.123, 4.74, 23.504], [9.766, 4.047, 16.977], [4.37, 7.589, 21.49], [8.272, 7.637, 17.281], [6.02, 6.141, 19.917], [3.897, 6.326, 17.874], [5.84, 1.469, 13.487], [4.372, 5.063, 21.69], [4.372, 8.84, 23.077], [6.081, 8.25, 18.428], [7.108, 3.911, 13.911], [7.872, 3.592, 23.078], [6.271, 7.764, 16.31], [4.944, 4.803, 16.361], [4.372, 10.313, 21.69], [10.255, 3.169, 15.271], [2.538, 10.042, 17.815], [2.465, 4.705, 18.229], [9.624, 0.928, 21.977], [0.876, 10.314, 21.69], [2.622, 6.178, 21.977], [7.872, 5.064, 21.688], [4.155, 0.867, 17.747], [0.707, 5.75, 17.87], [4.449, 3.709, 18.002], [8.441, 4.539, 18.796], [2.843, 8.653, 19.312], [9.622, 2.296, 23.45], [0.871, 7.589, 21.492], [2.655, 0.846, 19.806], [9.603, 0.603, 12.317], [0.498, 3.836, 12.172], [8.27, 10.025, 18.414], [2.027, 9.493, 13.665], [9.246, 4.493, 13.628], [2.475, 6.1, 19.855], [4.678, 0.527, 15.633], [6.724, 9.887, 15.567], [0.173, 1.102, 15.706], [7.317, 7.424, 14.656], [9.995, 7.435, 15.79], [6.499, 5.8, 17.15], [8.319, 9.248, 13.257], [4.986, 3.078, 15.216], [0.747, 0.707, 13.713], [2.554, 5.308, 13.294], [0.781, 10.964, 17.994], [1.637, 7.617, 14.773]]}, "notes_on_the_results": {"known_limit": "Where our DFT code holds a lanthanide's 4f shell in the core, it uses pslibrary's PAW files with an added f projector. That projector was set by agreement with VASP, so a repeat in VASP isn't wholly independent. "}, "run_times": ["melt and quench of 2 cells with the learned potential PET-MAD, 64 runs (162 atoms): 2,013 to 7,165 s each on 4 vCPUs (AMD EPYC, Intel Xeon).", "r²SCAN relaxation in our DFT code, 127 runs (162 atoms): 134 to 1,082 s each on 16 vCPUs (AMD EPYC, Intel Xeon).", "HSE06 single point in our DFT code, 4 runs (162 atoms): 441 to 840 s each on 16 vCPUs (AMD EPYC, Intel Xeon)."]}